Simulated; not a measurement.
{"formula": "Co(BF4)2", "space_group": "C2/c", "property": "dielectric response", "method": {"name": "r²SCAN+U+rVV10 (U = 2.3 eV on Co) finite displacements for the vibrations and the Born charges, by forces and Berry phases, and HSE06 perturbation theory for the electronic permittivity, at 0 K, in its magnetic order", "program": "dft", "known_error": "In our tests of this method on magnetic insulators in which HSE06 gave a value, most of them with a U, the electronic permittivity was typically 5% from the measured one (12 crystals, whose mean errors reached 10%), and the static one typically 7% (15, many measured at room temperature, whose mean errors reached 21%), but no tested crystal was made of layers or chains."}, "notes": ["Perturbation theory here doesn't take r²SCAN with spin, so the electronic permittivity is HSE06's, on the same structure.", "The indices and the reflectance, at normal incidence, hold well below the gap and above the vibrations, and the polarisability is by Clausius and Mossotti's relation. A single permittivity is a mean over directions, and the single index and the reflectance follow from the mean electronic permittivity. The principal indices are listed lowest first, and the birefringence is their spread.", "Tensors have x along a and y in the plane of a and b, and a Born tensor is that of the atom at its site's listed position, with a row for each direction of the field. An element's sites are numbered in the structure's order.", "The listed frequencies are harmonic, at Γ and transverse, with each degenerate set given once. Stability away from Γ wasn't calculated.", "The remaining notes are on the crystal's structure and ground state.", "In our tests on five chlorides and bromides, the gap in r²SCAN with a U was up to 1.5 eV too narrow. We have tested no fluoride, whose gap may be several eV too narrow.", "r²SCAN+U+rVV10 can choose the wrong magnetic order, or give one to a crystal that really has none."], "caution": "The crystal's structure or ground state is in some doubt; see the notes after the results.", "values": {"static_permittivity": 3.47, "electronic_permittivity": 1.91, "ionic_permittivity": 1.57, "refractive_index": 1.38, "principal_refractive_indices": [1.354, 1.384, 1.402], "birefringence": 0.047, "reflectance_below_the_gap": 0.026, "electronic_polarisability_Å3_per_formula_unit": 6.91, "static_permittivity_tensor": [[3.34, 0, -0.5], [0, 3.18, 0], [-0.5, 0, 3.89]], "electronic_permittivity_tensor": [[1.9, 0, -0.07], [0, 1.92, 0], [-0.07, 0, 1.9]], "born_charges_e": [{"site": "Co", "mean": 2.13, "tensor": [[2.12, 0, -0.3], [0, 2.13, 0], [-0.39, 0, 2.13]]}, {"site": "B", "mean": 2.31, "tensor": [[2.23, 0.05, -0.32], [0.15, 2.4, -0.02], [-0.2, 0.29, 2.29]]}, {"site": "F1", "mean": -0.83, "tensor": [[-0.76, -0.05, -0.09], [-0.04, -0.72, 0.21], [-0.14, 0.25, -1.02]]}, {"site": "F2", "mean": -0.91, "tensor": [[-1.07, -0.3, 0.52], [-0.33, -0.69, 0.17], [0.49, 0.13, -0.98]]}, {"site": "F3", "mean": -0.79, "tensor": [[-0.67, -0.24, 0.03], [-0.24, -1.16, 0.03], [-0.01, -0.06, -0.53]]}, {"site": "F4", "mean": -0.84, "tensor": [[-0.8, 0.3, 0.01], [0.26, -0.9, -0.14], [0.05, -0.27, -0.82]]}], "infrared_active_frequencies_cm-1": [79, 89, 112, 119, 146, 150, 170, 200, 222, 244, 270, 289, 340, 346, 438, 454, 493, 494, 502, 504, 571, 571, 754, 755, 925, 944, 954, 1035, 1243, 1245], "permittivity_that_each_adds": [0.19, 0.04, 0.05, 0.01, 0.05, 0.01, 0.01, 0.07, 0.0, 0.34, 0.04, 0.13, 0.01, 0.0, 0.07, 0.0, 0.0, 0.0, 0.01, 0.01, 0.03, 0.01, 0.01, 0.02, 0.13, 0.03, 0.19, 0.0, 0.02, 0.09], "other_optical_frequencies_cm-1": [75, 80, 91, 91, 98, 114, 131, 136, 153, 179, 187, 225, 246, 259, 304, 328, 335, 422, 431, 499, 501, 514, 515, 572, 586, 756, 762, 912, 948, 967, 970, 1248, 1261], "highest_polar_longitudinal_frequency_cm-1": 1337}, "structure": {"cell": {"a": 12.194, "b": 6.356, "c": 8.744, "beta": 132.51}, "sites": [["Co", "4e", 0, 0.0322, 0.25], ["B", "8f", 0.0896, 0.2585, 0.0351], ["F", "8f", 0.0599, 0.2053, 0.6436], ["F", "8f", 0.1064, 0.2345, 0.2125], ["F", "8f", 0.1303, 0.451, 0.0272], ["F", "8f", 0.1713, 0.0948, 0.0366]], "relaxed_in": "r²SCAN+U+rVV10 (U = 2.3 eV on Co)", "starting_structure": "a calculated one from the Alexandria database"}, "ground_state": {"method": "r²SCAN+U+rVV10", "program": "dft", "energy_above_hull_meV_per_atom": 11, "magnetic_order": "ferromagnetic", "kind_of_order_is_decided_in_this_method": false}, "notes_on_the_results": {"notes": ["Of the 1.57 that the ions add to the mean permittivity, 0.34 comes from the vibration at 244 cm⁻¹ (kinetic energy 52% Co and 47% F), 0.19 from that at 954 cm⁻¹ (82% B and 18% F) and 0.19 from that at 79 cm⁻¹ (68% F and 24% Co). The polar vibrations' mean frequency, weighted by what each adds and taken over inverse squares, is 168 cm⁻¹.", "The lowest optical vibration's kinetic energy is 51% F and 45% Co, and the highest one's 76% B and 24% F.", "The structure's symmetry forbids piezoelectricity.", "For comparison, the crystal was relaxed again and calculated wholly in PBEsol, with a U of 3.32 eV on Co, without dispersion forces. Its volume there is 32.8% larger. Its gap on the k-mesh is then 3.58 eV. That gives a mean electronic permittivity of 1.76 and a static one of 2.87, with the lowest vibration at 39 cm⁻¹. That relaxation, and any run in PBEsol with phonons or Berry phases, count in this record's times, but not in its values.", "The remaining notes are on the crystal's structure and ground state.", "Started from a learned potential's guess instead, DFT relaxes the crystal into another form, with space group C2/c and 10.73 Å³ per atom, which is 33 meV per atom lower, and which the energy above the hull doesn't count.", "The magnetic order is undecided, since the lowest states are too close to rank with confidence.", "The gap depends on the order: in r²SCAN+U+rVV10 and on the same k-points, another state, with opposed spins and no net moment, has a gap that is 0.06 eV wider."]}, "run_times": {"this_property": ["r²SCAN+U+rVV10 finite-difference Γ-point phonons with their ground state (22 atoms, 45 k-points, spin-polarised): 70 min on 16 vCPUs (AMD EPYC).", "r²SCAN+U+rVV10 single point with Berry-phase polarisation, 34 runs (22 atoms, 4×4×4 k-mesh, spin-polarised): 10 to 27 s each on 16 vCPUs (AMD EPYC), summing to 12 min.", "HSE06 single point (22 atoms, 16 k-points, spin-polarised): 90 s on 16 vCPUs (AMD EPYC).", "HSE06 DFPT permittivity and Born charges with their ground state (22 atoms, 16 k-points, further k-points of its own for the field's response, spin-polarised): 5.1 min on 16 vCPUs (AMD EPYC).", "PBEsol+U single point, 4 runs (22 atoms, spin-polarised): from 11 s (18 k-points, light settings) to 15 s (45 k-points) on 4 vCPUs (AMD EPYC), summing to 51 s.", "PBEsol+U search for the lowest filling of the orbitals, 2 runs (22 atoms, spin-polarised, light settings): 11 s (8 k-points) and 96 s (16 k-points) on 4 vCPUs (AMD EPYC).", "PBEsol+U relaxation, 3 runs (22 atoms, spin-polarised): from 10 s (3×3×3 k-mesh, 2 steps) to 20 s (45 k-points, 13 steps) on 16 vCPUs (AMD EPYC), summing to 48 s.", "PBEsol+U single point with band energies, 2 runs (22 atoms, 5×5×5 k-mesh, spin-polarised): 15 s (bands at 10 k-points) and 19 s (bands at 69 k-points) on 16 vCPUs (AMD EPYC).", "PBEsol+U DFPT Γ-point phonons, permittivity and Born charges with their ground state (22 atoms, 3×3×3 k-mesh, spin-polarised): 20 min on 16 vCPUs (AMD EPYC).", "Together these used 29 vCPU-hours."]}}